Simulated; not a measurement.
{"formula": "Al2SnO4", "space_group": "Ama2", "property": "electronic permittivity and Born charges", "method": {"name": "HSE06 perturbation theory, with the ions held, on the structure from r²SCAN", "program": "dft", "known_error": "In our tests of HSE06 on 19 crystals without moments, the electronic permittivity was typically 2% from the measured one, and at worst 35% too low."}, "notes": ["The indices and the reflectance, at normal incidence, hold well below the gap and above the vibrations, and the polarisability is by Clausius and Mossotti's relation. A single permittivity is a mean over directions, and the single index and the reflectance follow from the mean electronic permittivity. The principal indices are listed lowest first, and the birefringence is their spread.", "Tensors have x along a and y in the plane of a and b, and a Born tensor is that of the atom at its site's listed position, with a row for each direction of the field. An element's sites are numbered in the structure's order.", "The structure's stability wasn't tested in HSE06.", "The values leave out spin–orbit coupling.", "The remaining notes are on the crystal's structure and ground state.", "The gap in r²SCAN is typically 20 to 30% too narrow, by our tests."], "values": {"electronic_permittivity": 3.37, "refractive_index": 1.83, "principal_refractive_indices": [1.783, 1.848, 1.872], "birefringence": 0.089, "reflectance_below_the_gap": 0.087, "electronic_polarisability_Å3_per_formula_unit": 10.4, "electronic_permittivity_tensor": [[3.41, 0, 0], [0, 3.18, 0], [0, 0, 3.5]], "born_charges_e": [{"site": "Al", "mean": 2.75, "tensor": [[2.63, -0.07, -0.24], [-0.15, 2.76, 0.13], [0.17, -0.13, 2.85]]}, {"site": "Sn", "mean": 2.83, "tensor": [[3.12, 0, 0], [0, 2.58, 0.15], [0, 0.07, 2.79]]}, {"site": "O1", "mean": -2.1, "tensor": [[-1.99, -0.38, 0], [-0.59, -2.26, 0], [0, 0, -2.05]]}, {"site": "O2", "mean": -2.07, "tensor": [[-2.2, 0, 0], [0, -1.71, 0.54], [0, 0.7, -2.3]]}, {"site": "O3", "mean": -2.08, "tensor": [[-2.09, 0.93, 0.15], [0.71, -2.07, -0.02], [0.26, -0.25, -2.07]]}]}, "structure": {"cell": {"a": 8.311, "b": 9.404, "c": 5.036}, "sites": [["Al", "8c", 0.0533, 0.1704, 0], ["Sn", "4b", 0.25, 0.051, 0.4803], ["O", "4a", 0, 0, 0.0947], ["O", "4b", 0.25, 0.1839, 0.1405], ["O", "8c", 0.0666, 0.1977, 0.6534]], "relaxed_in": "r²SCAN", "starting_structure": "a calculated one, made by putting other elements into a structure from the Materials Project or the Crystallography Open Database and relaxing it with the learned potential PET-OMat"}, "ground_state": {"method": "r²SCAN", "program": "dft", "energy_above_hull_meV_per_atom": 82, "magnetic_order": "none"}, "run_times": {"this_property": ["HSE06 single point (14 atoms, 18 k-points): 10 s on 16 vCPUs (AMD EPYC).", "HSE06 DFPT permittivity and Born charges with their ground state (14 atoms, 18 k-points, further k-points of its own for the field's response): 35 s on 16 vCPUs (AMD EPYC).", "Together these used 12 vCPU-minutes."]}}